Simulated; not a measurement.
{"formula": "CsZnZrTe3", "space_group": "P2_1/m", "property": "magnetic ground state among collinear orders", "method": {"name": "r²SCAN+rVV10", "program": "dft", "known_error": "On metals with no moment on V to Ni or in an f shell in our tests, it told rightly whether a magnet has a net moment or is an antiferromagnet in 4 of 7, gave moments to 7 of 18 that have no magnetic order, and made weak magnets' moments several times too large. Its competing phases and elements may have used any of our builds. Put on one zero, their energies agreed within 0.13 meV per atom in nine of ten, but about one magnetic run in fifty ended in another state."}, "notes": ["The moments are spins alone, and a site's is that within a sphere whose radius is about 0.4 of its atom's shortest bond.", "The values with spin–orbit coupling rest on a further run, with no atom moved and the spins started along c. All the others leave it out.", "r²SCAN+rVV10 can give a metal moments that are too large, or that the real one lacks, and can choose the wrong order."], "caution": "Some of these results are doubtful; see the notes after them.", "structure": {"cell": {"a": 10.106, "b": 4.224, "c": 10.589, "beta": 113.88}, "sites": [["Cs", "2e", 0.1986, 0.25, 0.2453], ["Zn", "2e", 0.0799, 0.25, 0.6033], ["Zr", "2e", 0.6389, 0.25, 0.1197], ["Te", "2e", 0.1445, 0.25, 0.8678], ["Te", "2e", 0.5288, 0.25, 0.8231], ["Te", "2e", 0.7876, 0.25, 0.4479]], "relaxed_in": "r²SCAN+rVV10", "starting_structure": "a calculated one from the Open Quantum Materials Database"}, "values": {"magnetic_order": "antiferromagnetic", "kind_of_order_is_decided_in_this_method": true, "net_moment_μB_per_formula_unit": 0.0, "site_moments_μB": {"Zr": [0.58, -0.58]}, "with_spin_orbit": {"sizes_of_spin_moments_μB": {"Zr": 0.57}}, "without_it_on_the_same_k_points": {"sizes_of_spin_moments_μB": {"Zr": 0.58}}, "list_of_orders": [{"order": "the ground state's order (spins opposed in none of the Zr–Zr pairs at 3.61 Å, all at 8.66 Å and none at 8.90 Å)", "energy_meV_per_magnetic_atom": -4.1}, {"order": "spins opposed in none of the Zr–Zr pairs at 3.61 Å, all at 8.66 Å and all at 8.90 Å", "energy_meV_per_magnetic_atom": -2.1}, {"order": "parallel spins", "energy_meV_per_magnetic_atom": 0}, {"order": "spins opposed in none of the Zr–Zr pairs at 3.61 Å, none at 8.66 Å and all at 8.90 Å", "energy_meV_per_magnetic_atom": 0.9}]}, "ground_state": {"method": "r²SCAN+rVV10", "program": "dft", "energy_above_hull_meV_per_atom": 35}, "notes_on_the_results": {"notes": ["By their coarse meshes of k-points, the list's energies can be several meV off.", "Spins are parallel out to 8.45 Å, and opposed in all of the Zr–Zr pairs at 8.66 Å and in none at 8.90 Å. The spins form (001) layers 2.3 to 7.4 Å apart, two up and two down.", "This is the lowest state found from 12 collinear starts. The list's distances and energies, per Zr, are from rougher runs with fewer k-points, on the structure relaxed from parallel spins. With the full k-points, and relaxed only where that promised a gain, this state lies 4.1 meV per Zr below parallel spins. Relaxing this order promised next to no gain, so its structure is the one to which the parallel start relaxed. The list leaves out further states, from +23 up.", "The ground state's bands, in r²SCAN+rVV10, touch or overlap only slightly, and that functional can close a real gap."]}}